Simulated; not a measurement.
{"formula": "K2MnGeCl6", "space_group": "P-1", "property": "relaxed structure and formation energy", "method": {"name": "r²SCAN+U+rVV10 (U = 1.7 eV on Mn)", "program": "dft", "known_error": "On oxides and halides with a U in our tests, it missed measured formation enthalpies by 0.03 eV per atom and volumes by 2% on average. Its competing phases and elements may have used any of our builds. Put on one zero, their energies agreed within 0.13 meV per atom in nine of ten, but about one magnetic run in fifty ended in another state."}, "notes": ["A learned potential took the relaxation's first steps, and DFT finished it. No distortion of lower symmetry was looked for, except any that an order of spins or orbitals brings, so the crystal may be unstable against one.", "The hull is built from a list of measured and predicted phases of these elements, in the same method. Most of those were relaxed by a learned potential and then loosely by DFT, which in a few left the potential's cell as it was.", "The energies of the metals with a U, and of O₂, F₂ and Cl₂, each have a shift that is fitted to measured formation enthalpies.", "A label such as Cl1 counts that element's sites, in the structure's order.", "The formation energy is relative to bcc K, Mn's fitted energy, diamond Ge and Cl₂'s fitted energy.", "Our list of phases has no other structure of this formula, so none was compared.", "Its gap is called direct or indirect in the zone of the magnetic cell, which is twice as large as the crystal's primitive cell and folds its bands.", "In our tests on five chlorides and bromides, the gap in r²SCAN with a U was up to 1.5 eV too narrow.", "r²SCAN+U+rVV10 can choose the wrong magnetic order, or give one to a crystal that really has none."], "values": {"formation_energy_eV_per_atom": -1.655, "energy_above_hull_meV_per_atom": 43, "band_gap_eV": 3.15, "gap_is_direct": false, "least_direct_gap_eV": 3.25, "density_g_per_cm3": 2.7, "volume_Å3_per_atom": 25.7, "magnetic_order": "antiferromagnetic", "kind_of_order_is_decided_in_this_method": true, "net_moment_μB_per_formula_unit": 0.0, "dimensions_of_bonding": 3, "is_polar": false, "nearest_neighbours_Å": {"Mn–Cl": 2.51, "Ge–Cl": 2.63, "K–Cl": 3.13}, "neighbours": {"K": "8 Cl at 3.13 to 3.71 Å [4 more Cl at 4.01 to 4.10 Å]", "Mn": "6 Cl (4 at 2.51 and 2 at 2.55 Å) [MnCl₆ octahedron]", "Ge": "6 Cl (4 at 2.63 and 2 at 2.64 Å) [GeCl₆ octahedron]", "Cl1": "1 Mn at 2.51 Å, 1 Ge at 2.63 Å (Mn–Cl–Ge 152°) and 2 K at 3.18 and 3.20 Å", "Cl2": "1 Mn at 2.55 Å, 1 Ge at 2.64 Å (Mn–Cl–Ge 172°) and 4 K (2 at 3.33 and 2 at 3.71 Å)", "Cl3": "1 Mn at 2.51 Å, 1 Ge at 2.63 Å (Mn–Cl–Ge 151°) and 2 K at 3.13 and 3.27 Å"}, "lowest_mixture_of_other_formulas": [{"formula": "KGeCl3", "space_group": "P2_1/m", "share_of_atoms": 0.5, "formation_energy_eV_per_atom": -1.477, "structure_is_by_analogy": true}, {"formula": "KMnCl3", "space_group": "Pnma", "share_of_atoms": 0.5, "formation_energy_eV_per_atom": -1.919, "structure_is_from": "the Materials Project"}], "energy_above_that_mixture_meV_per_atom": 43}, "structure": {"cell": {"a": 7.046, "b": 7.045, "c": 7.17, "alpha": 119.41, "beta": 119.09, "gamma": 90.12}, "sites": [["K", "2i", 0.2413, 0.7577, 0.4995], ["Mn", "1a", 0, 0, 0], ["Ge", "1e", 0.5, 0.5, 0], ["Cl", "2i", 0.1799, 0.6922, 0.9973], ["Cl", "2i", 0.2269, 0.2264, 0.4907], ["Cl", "2i", 0.3214, 0.1965, 0.0304]], "relaxed_in": "r²SCAN+U+rVV10 (U = 1.7 eV on Mn)", "before_relaxation": {"source": "a calculated one from the Alexandria database", "space_group": "P-1", "cell": {"a": 7.176, "b": 7.187, "c": 7.245, "alpha": 119.49, "beta": 119.38, "gamma": 90.22}, "sites": [["K", "2i", 0.2388, 0.7602, 0.4991], ["Mn", "1a", 0, 0, 0], ["Ge", "1e", 0.5, 0.5, 0], ["Cl", "2i", 0.1845, 0.6995, 0.9941], ["Cl", "2i", 0.2214, 0.218, 0.4877], ["Cl", "2i", 0.3173, 0.208, 0.0407]]}}, "notes_on_the_results": {"notes": ["Through its 6 Cl, Mn shares corners with 6 Ge. Through its 6 Cl, Ge shares corners with 6 Mn. That count leaves out K.", "Occupations of the d shells' natural orbitals, out of 1 for each spin, with U = 1.7 eV on Mn: Mn, majority 1.00 × 3, 0.99 × 2 and minority 0.10 × 2, 0.03 × 3."]}, "run_times": {"relaxation_and_ground_state": ["The learned potential PET-OMat, first guess at the structure, which DFT may not use (10 atoms): 7 s on 4 vCPUs (AMD EPYC).", "r²SCAN+U+rVV10 single point, 11 runs (spin-polarised): from 3 s (20 atoms, 12 k-points, light settings) to 42 s (20 atoms, 96 k-points) on 16 vCPUs, summing to 2.0 min.", "r²SCAN+U+rVV10 single point, 6 runs (10 atoms, spin-polarised, light settings): from 15 s (3×3×3 k-mesh) to 21 s (36 k-points) on 4 vCPUs (Intel Xeon), summing to 1.8 min.", "r²SCAN+U+rVV10 relaxation (10 atoms, 60 k-points, spin-polarised, 6 steps): 9 s on 16 vCPUs (AMD EPYC).", "r²SCAN+U+rVV10 single point (20 atoms, 96 k-points, spin-polarised): 3.2 min on 16 vCPUs (Intel Xeon).", "r²SCAN+U+rVV10 single point with band energies, 2 runs (20 atoms, 96 k-points, spin-polarised): 28 s (bands at 88 k-points) and 76 s (bands at 50 k-points) on 16 vCPUs.", "Together these used 2.0 vCPU-hours."]}}